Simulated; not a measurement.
{"formula": "Ba3Sr9Al4O16F4", "space_group": "P422", "property": "relaxed structure and formation energy", "method": {"name": "r²SCAN", "program": "dft", "known_error": "On oxides and halides in our tests, it missed measured formation enthalpies by 0.07 eV per atom and volumes by 1% on average. Its competing phases and elements may have used any of our builds. Put on one zero, their energies agreed within 0.13 meV per atom in nine of ten, but about one magnetic run in fifty ended in another state."}, "notes": ["A learned potential took the relaxation's first steps, and DFT finished it. No distortion of lower symmetry was looked for, except any that an order of spins or orbitals brings, so the crystal may be unstable against one.", "The hull is built from a list of measured and predicted phases of these elements, in the same method. Most of those were relaxed by a learned potential and then loosely by DFT, which in a few left the potential's cell as it was.", "A label such as Ba1 counts that element's sites, in the structure's order.", "Our list of phases has no other structure of this formula, so none was compared.", "The relaxed crystal is itself among the listed phases, one from the Materials Project.", "The gap in r²SCAN is typically 20 to 30% too narrow, by our tests."], "structure": {"cell": {"a": 6.868, "c": 11.187}, "sites": [["Ba", "1a", 0, 0, 0], ["Ba", "1b", 0, 0, 0.5], ["Ba", "1c", 0.5, 0.5, 0], ["Sr", "1d", 0.5, 0.5, 0.5], ["Sr", "8p", 0.1694, 0.3322, 0.2512], ["Al", "2e", 0.5, 0, 0], ["Al", "2f", 0.5, 0, 0.5], ["O", "8p", 0.1396, 0.3616, 0.8963], ["O", "8p", 0.1429, 0.3633, 0.6024], ["F", "2g", 0, 0, 0.2515], ["F", "2h", 0.5, 0.5, 0.2567]], "relaxed_in": "r²SCAN", "before_relaxation": {"source": "a calculated one from the Materials Project", "space_group": "P422", "cell": {"a": 6.952, "c": 11.291}, "sites": [["Ba", "1a", 0, 0, 0], ["Ba", "1b", 0, 0, 0.5], ["Ba", "1c", 0.5, 0.5, 0], ["Sr", "1d", 0.5, 0.5, 0.5], ["Sr", "8p", 0.1702, 0.331, 0.2505], ["Al", "2e", 0.5, 0, 0], ["Al", "2f", 0.5, 0, 0.5], ["O", "8p", 0.1383, 0.362, 0.8963], ["O", "8p", 0.1413, 0.3635, 0.6029], ["F", "2g", 0, 0, 0.2503], ["F", "2h", 0.5, 0.5, 0.2533]]}}, "values": {"formation_energy_eV_per_atom": -3.36, "energy_above_hull_meV_per_atom": 0, "cohesive_energy_eV_per_atom": 5.74, "band_gap_eV": 5.2, "gap_is_direct": false, "least_direct_gap_eV": 5.25, "density_g_per_cm3": 5.16, "volume_Å3_per_atom": 14.66, "magnetic_order": "none", "dimensions_of_bonding": 3, "is_polar": false, "nearest_neighbours_Å": {"Al–O": 1.78, "Sr–O": 2.48, "Sr–F": 2.55, "Ba–F": 2.78}, "neighbours": {"Ba1, Ba2 and Ba3": "2 F at 2.78 to 2.87 Å and 8 O at 2.89 to 2.92 Å", "Sr1": "2 F at 2.72 Å and 8 O at 2.87 Å", "Sr2": "6 O at 2.48 to 2.71 Å and 2 F at 2.55 and 2.56 Å", "Al1 and Al2": "4 O at 1.78 Å [AlO₄ tetrahedron, angles 99 to 116°]", "O1": "1 Al at 1.78 Å, 3 Sr (1 at 2.49, 1 at 2.68 and 1 at 2.70 Å) and 2 Ba at 2.89 and 2.90 Å", "O2": "1 Al at 1.78 Å, 4 Sr at 2.48 to 2.87 Å and 1 Ba at 2.92 Å", "F1": "4 Sr at 2.56 Å and 2 Ba at 2.78 and 2.81 Å", "F2": "5 Sr (4 at 2.55 and 1 at 2.72 Å) and 1 Ba at 2.87 Å"}, "shortest_distances_of_other_pairs_Å": {"Sr–Al": 3.23, "Sr–Sr": 3.28, "Ba–Al": 3.43, "Ba–Sr": 3.78}, "lowest_mixture_of_other_formulas": [{"formula": "BaSr2AlO4F", "space_group": "I4/mcm", "share_of_atoms": 0.667, "formation_energy_eV_per_atom": -3.364, "structure_is_from": "our own calculations"}, {"formula": "BaSr11Al4O16F4", "space_group": "P422", "share_of_atoms": 0.333, "formation_energy_eV_per_atom": -3.354, "structure_is_from": "the Materials Project"}], "energy_above_that_mixture_meV_per_atom": 0}, "notes_on_the_results": {"notes": ["Through its 8 O and 2 F, Ba1 shares faces with 8 Sr, edges with 4 Ba and 4 Al, and corners with 2 Ba and 8 Sr. Through its 8 O and 2 F, Ba2 shares faces with 8 Sr, edges with 4 Sr and 4 Al, and corners with 2 Ba and 8 Sr. Through its 8 O and 2 F, Ba3 shares faces with 8 Sr, edges with 4 Ba and 4 Al, and corners with 10 Sr. Through its 8 O and 2 F, Sr1 shares faces with 8 Sr, edges with 4 Ba and 4 Al, and corners with 2 Ba and 8 Sr. Through its 6 O and 2 F, Sr2 shares faces with 3 Ba and 6 Sr, edges with 2 Al, and corners with 3 Ba, 3 Sr and 2 Al. Through its 4 O, Al1 shares edges with 4 Ba and 4 Sr, and corners with 4 Sr. Through its 4 O, Al2 shares edges with 2 Ba and 6 Sr, and corners with 4 Sr.", "The formation energy is relative to bcc Ba, fcc Sr (ferromagnetic in r²SCAN, unlike the real metal; the moments lower that metal by about 8 meV per Sr atom), fcc Al, O₂ molecules and F₂ molecules.", "No moments survive from a start with parallel spins.", "The band gap is indirect, from M to Γ. The least direct gap lies at M."]}, "run_times": {"relaxation_and_ground_state": ["The learned potential PET-MAD, first guess at the structure, which DFT may not use (36 atoms): 13 s on 4 vCPUs (AMD EPYC).", "r²SCAN single point (36 atoms, 16 k-points, spin-polarised): 53 s on 4 vCPUs (AMD EPYC).", "r²SCAN single point (36 atoms, 72 k-points): 22 s on 16 vCPUs (AMD EPYC).", "r²SCAN relaxation (36 atoms, 16 k-points, 4 steps): 14 s on 16 vCPUs (AMD EPYC).", "r²SCAN single point with band energies, 2 runs (36 atoms, 16 k-points): 27 s (bands at 16 k-points) and 30 s (bands at 34 k-points) on 16 vCPUs (AMD EPYC).", "Together these used 29 vCPU-minutes."]}}